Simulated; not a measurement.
{"film": "amorphous In–Zn oxide (In:Zn = 1:2)", "defect": "one H in an oxygen vacancy", "method": "Plane-wave PAW DFT in VASP 6.6.1, with the potentials In_d, Ga_d_GW, Zn, O and H, at 450 eV, in a periodic amorphous cell of about 72 metal atoms, made self-consistent at the one k-point (¼, ¼, ¼). Each run begins with a rough one in PBEsol, which in a charged cell gives a BRMIX warning, as it starts from neutral atoms. Every run is a single point at a structure that r²SCAN relaxed in our DFT code, in a cell that a learned potential had quenched. A defect's structure is a minimum from a search about one site. It needn't be the lowest there, nor its charge the stable one. The cell has one defect for about 100 O, and a uniform background cancels any charge. Its O are matched to the perfect film's by the least movement, which also names any vacant site, and a distance from the defect is from the nearest of that site and its H. r²SCAN and LAK are meta-GGAs, and HSE06 is a screened hybrid. A quadrupole coupling, as NMR sees it, is C_Q = eQV_zz/h, where V_zz is the largest principal value in size of the electric field gradient at the nucleus, with the atoms at rest and no spin. η is that tensor's asymmetry, from 0 to 1, and near 1 the sign of C_Q means little. Q is 2.85783 for ²H, −25.58 for ¹⁷O, 772 for ¹¹⁵In, 107 for ⁷¹Ga and 122 for ⁶⁷Zn, in mb (Pyykkö, Mol. Phys. 116, 1328, 2018), the last good to 8%. The cores are frozen, so their polarisation is left out. The atoms described are any H, any hydroxyl's O, the nearest metal to any H on metal and, where electrons are trapped, the nearby metal or pair of metals whose spheres gain most s electrons in r²SCAN. Beside an H, those must also match the metals that hold the electrons in our DFT code. If that leaves no O or no metal, the most changed one is added, which is that within 4 Å whose 1s level the defect moves most, up or down. In, Ga and Zn count as bonded to O within 2.65, 2.35 and 2.5 Å, and to H within 2.45, 2.2 and 2.25, and H to O within 1.3.", "film's_making": "The film is modelled by 7 cubic, periodic and stoichiometric cells of 156 atoms, with no surface and no hydrogen of their own. A learned potential cooled each from a melt, at 10 K/ps from 1,900 to 700 K, at no pressure. 1 more of this film's cells was dropped for beginning to crystallise. r²SCAN relaxed the cells to zero pressure, though a cube keeps a shear stress of about 1 GPa, and aged them: it put a vacancy (neutral, and +2) or a proton at each O, or a hydride beside each metal atom, relaxed, undid that and relaxed again, and kept any form that was over 0.04 eV lower with no O–O or metal–metal bond. A wider search can still find lower ones. A sputtered or ALD film isn't made so, and its structure may differ.", "known_errors": "Against PySCF's r²SCAN with all electrons in 11 small molecules, the gradients at In, Ga and Zn were on average 10 to 12% too small with the usual potentials, and 2 to 4% with semicore ones, which free the next s and p shells. With either they were about 4% too small at O, and 3% too large at H. In four cells of amorphous InGaZnO₄, semicore potentials raised In's by 10%, Ga's by 9% and Zn's by 4%. No value here is corrected for that. In five defects' cells with the usual potentials, a cutoff of 600 eV or four k-points moved an element's in r²SCAN by under 1% on average. No larger cell was tried, and no second code has repeated a film.", "lab_check": "Against seven measured couplings of Zn, Ga and O in crystalline oxides and hydroxides, r²SCAN's median miss was 20%, which misses our bar of 15%, LAK's 20% and HSE06's 18%. r²SCAN's were 20 to 26% too small at three Ga, 43% at the one Zn, and up to 17% too large at three O. With semicore potentials, which we tried afterwards, its median miss was 18%. We found none at In or H, or in a film.", "series": "Quadrupole couplings: single H atoms in oxygen vacancies in amorphous In–Zn oxide (In:Zn = 1:2)", "cell": {"name": "cell 3, site 136", "atoms_with_no_defect": "In24 Zn48 O84", "side_Å": 12.44, "film's_density_g/cm³": 6.17}, "charge": "−1", "hydrogen_is": "H on metal", "metals_about_the_vacant_site_in_the_perfect_film": "In2Zn2", "atoms_within_4_Å_of_the_defect_or_described_below,_by_their_numbers_in_this_cell,_xyz_in_Å": "the vacant site: -0.37 -0.41 0.16; H 155: 0.00 0.00 0.00; Zn 36: -0.41 0.03 -1.66; In 16: 0.49 0.60 1.80; In 20: -0.19 -2.64 0.81; O 93: 1.46 -1.42 1.75; O 82: -1.95 1.24 -1.40; Zn 58: 2.21 1.26 -0.92; O 151: -1.62 1.23 1.95; Zn 67: -2.76 0.89 0.41; O 149: 1.47 0.22 -2.40; O 123: 0.82 2.63 -0.86; O 95: 2.51 1.20 1.02; O 103: -0.63 -1.52 -2.82; O 140: -2.13 -3.04 -0.33; Zn 29: -2.35 -1.81 2.32; O 81: -3.51 -0.76 1.08; Zn 38: -1.12 2.98 -1.11; O 111: 0.61 -3.47 -1.03; Zn 27: -3.56 -1.78 -0.62; O 74: 3.26 -1.47 -0.85; O 133: 0.62 2.76 2.36; In 23: 3.49 -0.79 1.08; Zn 46: 1.37 -1.83 -2.97; O 83: 0.42 0.19 3.91", "about_this_form": ["In r²SCAN this form's highest filled level lies over the conduction edge or within 0.3 eV of it, so in a larger cell the band may take its electrons.", "Its H is bonded as at charge +1, and metals nearby trap the two further electrons. Except in Ga-rich films with no In, such forms nearly always lie over their site's form at +1 in HSE06, even with the Fermi level at the conduction edge."], "nuclei": [{"nucleus": "²H of atom 155", "is": "an H on metal", "neighbours_(and_how_many_O_each_metal_has)": "Zn at 1.71 Å (3 O), In at 1.96 Å (5 O); nearest O at 2.69 and 2.70 Å", "C_Q_MHz": {"r²SCAN": 0.066, "LAK": 0.068, "HSE06": 0.069}, "η": {"r²SCAN": 0.06, "LAK": 0.06, "HSE06": 0.06}}, {"nucleus": "¹⁷O of atom 140", "is": "the most changed O within 4 Å", "neighbours_(and_how_many_O_each_metal_has)": "Zn at 1.93 Å (4 O), Zn at 2.02 Å (4 O), In at 2.18 Å (6 O), In at 2.29 Å (4 O)", "from_the_defect_Å": 3.2, "in_the_perfect_film": "Zn at 1.97 Å (4 O), Zn at 1.98 Å (4 O), In at 2.20 Å (5 O), In at 2.28 Å (6 O)", "moved_from_there_Å": 0.3, "in_the_perfect_film_in_r²SCAN": {"C_Q_MHz": 2.67, "η": 0.6}, "C_Q_MHz": {"r²SCAN": 2.8, "LAK": 2.81, "HSE06": 3.11}, "η": {"r²SCAN": 0.23, "LAK": 0.26, "HSE06": 0.2}}, {"nucleus": "⁶⁷Zn of atom 36", "is": "the nearest metal to an H on metal", "neighbours": "O at 1.95, 1.97 and 2.04 Å; H at 1.71 Å; nearest metal Zn at 2.89 Å", "from_the_defect_Å": 1.71, "in_the_perfect_film": "O at 1.97, 1.99, 1.99 and 2.00 Å; nearest metal Zn at 2.86 Å", "moved_from_there_Å": 0.12, "in_the_perfect_film_in_r²SCAN": {"C_Q_MHz": -15.6, "η": 0.73}, "C_Q_MHz": {"r²SCAN": 23.2, "LAK": 23.7, "HSE06": 23.8}, "η": {"r²SCAN": 0.61, "LAK": 0.6, "HSE06": 0.63}}, {"nucleus": "¹¹⁵In of atom 20", "is": "a metal with a share of the trapped electrons", "neighbours": "O at 2.17, 2.20, 2.26 and 2.29 Å; nearest metal Zn at 2.76 Å", "from_the_defect_Å": 2.33, "in_the_perfect_film": "O at 2.09, 2.14, 2.17, 2.18 and 2.20 Å; nearest metal In at 3.26 Å", "moved_from_there_Å": 0.53, "s_electrons_gained_in_r²SCAN": 0.14, "in_the_perfect_film_in_r²SCAN": {"C_Q_MHz": 273, "η": 0.41}, "C_Q_MHz": {"r²SCAN": 288, "LAK": 294, "HSE06": 309}, "η": {"r²SCAN": 0.69, "LAK": 0.78, "HSE06": 0.74}}, {"nucleus": "⁶⁷Zn of atom 29", "is": "a metal with a share of the trapped electrons", "neighbours": "O at 1.96, 1.99 and 2.00 Å; nearest metal Zn at 2.72 Å", "from_the_defect_Å": 3.24, "in_the_perfect_film": "O at 1.92, 1.95, 1.95 and 2.00 Å; nearest metal Zn at 2.81 Å", "moved_from_there_Å": 1.5, "s_electrons_gained_in_r²SCAN": 0.05, "in_the_perfect_film_in_r²SCAN": {"C_Q_MHz": 13.2, "η": 0.84}, "C_Q_MHz": {"r²SCAN": -7.4, "LAK": -7.0, "HSE06": -7.0}, "η": {"r²SCAN": 0.11, "LAK": 0.31, "HSE06": 0.33}}], "other_atoms_within_4_Å": {"columns": "the atom (and its neighbours), its distance from the defect in Å, C_Q in MHz in the perfect film in r²SCAN, the same here in r²SCAN, LAK and HSE06, and η here in r²SCAN", "rows": ["In 16 (5 O and 1 H, was 6 O) 1.96 101 -109 -108 -113 0.81", "O 93 (In4) 2.63 1.80 2.45 2.22 2.49 0.64", "O 82 (InZn3) 2.70 -1.14 -1.40 -1.32 -1.49 0.59", "Zn 58 (4 O) 2.71 24.8 25.2 25.7 25.5 0.23", "O 151 (InZn3) 2.73 -1.70 1.62 1.60 1.64 0.88", "Zn 67 (4 O) 2.74 23.9 23.2 23.6 23.5 0.32", "O 149 (InZn4) 2.83 1.30 1.12 1.00 1.18 0.72", "O 123 (In2Zn2) 2.89 -1.43 -1.27 -1.24 -1.22 0.71", "O 95 (In2Zn2) 2.96 2.11 1.70 1.65 1.72 0.88", "O 103 (InZn3) 3.19 -2.35 1.91 1.81 2.00 0.72", "O 81 (Zn4) 3.29 -3.37 1.83 1.77 1.81 0.22", "Zn 38 (4 O) 3.37 17.6 18.7 19.0 19.1 0.41", "O 111 (In2Zn2) 3.42 2.47 2.47 2.38 2.56 0.74", "Zn 27 (4 O) 3.56 11.6 -14.9 -15.2 -15.7 0.68", "O 74 (InZn2) 3.68 4.45 4.90 4.58 5.09 0.11", "O 133 (In2Zn2) 3.69 -1.40 1.25 1.17 1.30 0.43", "In 23 (6 O) 3.74 216 230 227 239 0.63", "Zn 46 (4 O, was 5 O) 3.75 25.1 23.0 23.3 23.2 0.84", "O 83 (In2Zn2) 3.88 1.79 1.46 1.40 1.55 0.62"]}, "run_times": ["r²SCAN ground state, with core levels and field gradients, in VASP, 2 runs (156 atoms): 466 to 632 s each on 16 vCPUs (AMD EPYC).", "LAK ground state, with core levels and field gradients, in VASP (156 atoms): 1,673 s on 16 vCPUs (Intel Xeon).", "HSE06 ground state, with core levels and field gradients, in VASP (156 atoms): 2,717 s on 16 vCPUs (AMD EPYC)."]}